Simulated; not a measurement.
{"material": "amorphous Si₇₉Al₁₁Zn₁₀ oxide", "nominal_atomic_percent": {"Al": 3.87, "O": 64.85, "Si": 27.77, "Zn": 3.51}, "how_its_cells_were_made": "The learned potential PET-MAD-S 1.6 cooled 6 melts of about 101 atoms (starting temperature 3900 to 4500 K) at 85 to 99 K/ps, with its pressure corrected to DFT's, to 45% of their starting temperature, and then to 300 K in a few ps. VASP, in r²SCAN+rVV10 without spin, then relaxed each glass's atoms and volume at 0 K. Springs kept the hot anions from pairing. So fast a quench leaves more disorder than a real glass has, and the composition may really crystallise or unmix.", "cell": "Number 2 of 6. One cell's values scatter about the glass's.", "atoms_in_the_cell": {"Al": 4, "O": 66, "Si": 28, "Zn": 4}, "structure": {"method": "A learned potential's quench, last relaxed in r²SCAN+rVV10 by our DFT code.", "cubic_cell_side_angstrom": 11.185, "positions_angstrom": {"Al": [[3.07, 6.39, 10.18], [10.62, 4.41, 2.15], [3.52, 4.44, 7.69], [7.59, 10.17, 0.07]], "O": [[6.09, 6.22, 8.26], [5.04, 0.87, 8.72], [1.23, 4.77, 2.62], [11.06, 10.56, 7.66], [9.54, 9.88, 5.1], [7.4, 7.18, 2.69], [5.78, 2.33, 3.9], [6.88, 2.73, 8.5], [5.8, 10.4, 10.71], [3.57, 1.53, 5.02], [9.96, 7.55, 3.54], [3.53, 3.85, 3.77], [0.25, 9.53, 2.72], [10.75, 6.54, 6.54], [10.99, 4.15, 0.44], [8.56, 3.01, 10.54], [1.86, 4.07, 7.47], [5.15, 8.26, 1.92], [9.38, 5.58, 1.99], [1.97, 2.56, 0.88], [10.16, 3.22, 3.24], [0.04, 8.5, 10.06], [0.1, 1.98, 7.49], [6.17, 1.32, 6.36], [10.72, 1.65, 0.3], [2.74, 8.19, 10.78], [10.38, 3.91, 5.8], [4.57, 3.14, 7.35], [2.08, 10.77, 4.13], [9.64, 0.97, 9.26], [3.27, 6.42, 2.35], [8.46, 5.62, 4.47], [1.23, 3.02, 4.54], [3.71, 0.78, 11.05], [6.17, 5.6, 5.72], [9.79, 8.31, 1.02], [6.49, 4.61, 10.36], [10.51, 1.24, 4.86], [8.46, 5.22, 7.0], [7.32, 9.64, 1.67], [3.86, 1.58, 2.38], [4.88, 6.87, 10.54], [2.79, 9.02, 2.36], [10.59, 4.45, 8.32], [0.77, 7.13, 1.78], [6.03, 1.99, 10.85], [2.04, 9.58, 8.69], [7.58, 3.33, 5.4], [2.24, 11.17, 6.68], [3.84, 5.99, 6.89], [3.99, 4.98, 9.35], [6.35, 9.13, 4.13], [7.92, 0.83, 4.47], [8.53, 9.18, 10.19], [4.36, 10.25, 5.44], [1.93, 6.91, 8.85], [1.16, 8.67, 6.34], [4.11, 7.86, 4.35], [8.27, 0.55, 0.26], [9.0, 0.7, 6.81], [2.18, 5.5, 0.19], [1.84, 0.07, 1.54], [9.31, 6.65, 10.1], [5.52, 8.08, 6.49], [1.87, 5.68, 4.99], [1.07, 2.93, 9.68]], "Si": [[9.69, 8.12, 10.57], [1.72, 10.17, 2.71], [2.87, 1.25, 1.17], [9.25, 0.25, 5.24], [0.65, 3.33, 8.18], [9.3, 1.48, 10.73], [10.79, 8.15, 2.24], [5.49, 5.66, 9.64], [10.25, 0.76, 7.8], [5.63, 2.01, 7.7], [1.58, 8.34, 9.61], [10.81, 2.81, 4.65], [4.17, 2.35, 3.77], [6.64, 8.6, 2.62], [7.62, 4.91, 5.64], [10.07, 5.12, 6.85], [1.88, 5.98, 1.66], [8.75, 6.46, 3.15], [0.64, 2.8, 0.02], [6.97, 3.08, 10.08], [1.33, 9.98, 7.29], [5.15, 0.71, 10.33], [5.12, 8.88, 5.14], [3.07, 0.04, 5.31], [6.87, 1.92, 5.02], [3.8, 7.86, 2.79], [5.38, 6.49, 6.81], [2.02, 4.38, 4.14]], "Zn": [[4.64, 8.78, 11.1], [9.8, 4.92, 10.23], [10.48, 8.35, 5.63], [1.66, 6.7, 6.62]]}}, "density": {"method": "The volume that VASP's r²SCAN+rVV10 gave after the learned potential's quench.", "known_error": "It was 4% from the measured density (root mean square) in 45 oxide glasses and dense films.", "g_per_cm3": 2.62}, "thermal_conductivity": {"method": "Calculated by the harmonic theory of Allen and Feldman, in r²SCAN+rVV10 without spin, by our plane-wave PAW DFT code. That relaxed the cell's atoms again at its volume, to 0.003 eV/Å, and found its force constants by perturbation theory, at 500 eV and Γ. They were interpolated to 4×4×4 wavevectors, with the long-ranged forces of the Born charges. A mode's diffusivity sums its couplings to the others by the heat flux, and we gave that sum's delta function a Gaussian's standard deviation of 1.4 meV, which is four spacings of the lower half of the modes. The modes have Bose–Einstein statistics, and the structure is frozen at every temperature. Anharmonicity, the long free paths of sound waves, any electrons' heat and a film's interfaces are left out.", "known_error": "It usually reads low, and it failed its check on films. For about 55 bulk oxide glasses at room temperature, it gave a median 0.8 of the measured value, and 0.65 to 1.1 for eight in ten. About a quarter of those were measured as diffusivities, which we multiplied by our own heat capacities. For 19 oxide and nitride films the median was 0.8 too, but that range was 0.5 to 1.6, and it predicted the changes between one laboratory's films no better than assuming none. In–Zn and In–Ga–Zn oxides read 0.45 to 0.75, and no oxide of Hf or Zr could be checked. Other temperatures are nearly unchecked, and the cold values can be much lower still, as Si₃N₄'s was at 100 K.", "at_300_k_w_per_m_k": 0.882, "along_x_y_and_z_at_300_k_w_per_m_k": [0.968, 0.866, 0.813], "by_temperature_w_per_m_k": {"100 K": 0.443, "150 K": 0.613, "200 K": 0.731, "250 K": 0.817, "300 K": 0.882, "400 K": 0.973, "500 K": 1.03, "600 K": 1.07}}, "dielectric_response": {"method": "Perturbation theory in r²SCAN+rVV10 by our DFT code, on a shifted 2×2×2 mesh, with the ions' part from the harmonic modes at Γ. One soft mode can dominate that part in a cell.", "known_error": "These weren't themselves checked against measurements. In 356 oxide cells both constants were a median 2% above those of a method in VASP, whose static constant erred by about 25% against measured oxides. That one was 1.6 to 1.8 times too high for five of nine films with much La or Zr, and only 0.4 to 0.6 of the four highest measured constants, those of Nb₂O₅, SrTa₂O₆, LaLuO₃ and a bismuth borate.", "electronic_dielectric_constant": 2.35, "static_dielectric_constant": 4.99, "mean_born_charges_e": {"Al": 2.63, "O": -1.64, "Si": 3.2, "Zn": 2.13}}, "run_times": ["r²SCAN+rVV10 relaxation, perturbation theory with a field and Allen–Feldman sums in our DFT code (102 atoms): 451 s on 16 vCPUs (AMD EPYC)."]}